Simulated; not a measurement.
{"formula": "NaAg2PuCl6", "space_group": "R-3", "property": "Bader charges", "method": {"name": "r²SCAN+U (U = 1 eV on Pu), with Bader's analysis of the density", "program": "our DFT code", "known_error": "In our tests on over 100 crystals, our DFT code's and VASP's mean charges of an element differed by 0.01 e in the median, and by about 0.3 e at most, in perchlorates, where our DFT code's match a calculation with all the electrons."}, "notes": ["A Bader charge is not an oxidation state: in a salt it's usually smaller, and in an alloy it also counts how the atoms share the space.", "Our own script averages the atoms' charges, and gives any maximum of the density on a bond between two like atoms of a non-metal or metalloid to those atoms.", "The values leave out spin–orbit coupling.", "The remaining notes are on the crystal's structure and ground state.", "With spin–orbit coupling a gap in r²SCAN+U is usually too narrow, so it needn't be nearer the real one than the gap without.", "r²SCAN+U can choose the wrong magnetic order, or give one to a crystal that really has none."], "caution": "The crystal's structure or ground state is in some doubt; see the notes after the results.", "structure": {"cell": {"a": 6.908, "c": 19.331}, "sites": [["Na", "3a", 0, 0, 0], ["Ag", "6c", 0, 0, 0.3106], ["Pu", "3b", 0, 0, 0.5], ["Cl", "18f", 0.0099, 0.317, 0.5874]], "relaxed_in": "r²SCAN+U (U = 1 eV on Pu)", "starting_structure": "a calculated one from the Alexandria database"}, "values": {"mean_charges_e": {"Na": 0.89, "Ag": 0.62, "Pu": 2.07, "Cl": -0.7}, "mean_basin_volumes_Å3": {"Na": 9.2, "Ag": 20.3, "Pu": 20.6, "Cl": 31.9}}, "ground_state": {"method": "r²SCAN+U", "program": "our DFT code", "energy_above_hull_meV_per_atom": 24, "magnetic_order": "ferromagnetic", "kind_of_order_is_decided_in_this_method": false}, "notes_on_the_results": {"notes": ["The remaining notes are on the crystal's structure and ground state.", "The ground state's moments on plutonium are the spins alone, without the orbital moments that spin–orbit coupling brings. The real moments on plutonium, and their order, may be quite different, or they may vanish.", "The magnetic order is undecided, since the lowest states are too close to rank with confidence.", "An order of the f orbitals strains the crystal by up to 0.4%, which is averaged out in the structure that is given."]}, "run_times": {"this_property": ["Our DFT code, r²SCAN+U single point with Bader charges (10 atoms, 180 k-points, spin-polarised): 69 s on 16 vCPUs (Intel Xeon)."]}}